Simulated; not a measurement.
{"property": "migration barrier of a dopant or an impurity", "host": "Si2N2O", "host_structure": "orthorhombic", "guest": "In", "defect": "interstitial In", "charge": 1, "unpaired_electrons": 0, "choice_of_charge": "A rough first look in r²SCAN tried the charges +3 and +1. This one was taken as the lowest of those over part of the gap. It needn't be the stable one at a given Fermi level.", "definition": "The highest point of the lowest path that was found on which the guest can travel without end in at least one direction, counted from the defect's lowest form (a form is a relaxed local minimum), at a fixed charge and spin. As for diffusion in equilibrium, the path needn't pass through that form, though a guest that starts there has to get out of it first. The guest may take a host atom's site while that atom stays beside it (within 3.3 Å for the lowest form, unless the path has a lower one, and about 4.7 Å on the way, or 0.3 Å more in the larger cell). It leaves out the energy to form the defect, and any trapping at others.", "method": "Plane-wave PAW DFT in our DFT code, on the host's r²SCAN lattice, with the supercell fixed and all atoms free. Forms were relaxed from many starts and joined by climbing-image elastic bands, in r²SCAN at 420 eV, in 80 sites with one mean-value k-point. The search then went on from its low forms and hops in 240 sites with the Γ point. In all it took 101 relaxations and 56 bands in r²SCAN. r²SCAN's barrier is from single points on the deciding structures, at 520 eV with one mean-value k-point. HSE06's adds to each of those the change from r²SCAN to HSE06 in the 80-site cell, where both relaxed the forms and the bands. HSE06 had no search of its own. The barrier has no spin polarisation. Single points at 420 eV, with the searches' k-points, then tested the lowest form and the highest saddle against r²SCAN's triplet and, if that lay under 2.5 eV above, against a start with opposite spins. Warnings about magnetism can come from those. A charged cell has a uniform background, and no correction, which would nearly cancel in a barrier. There is no zero-point, thermal, spin–orbit or added dispersion term.", "known_errors": "Against measured barriers of interstitials, r²SCAN missed 13 in covalent semiconductors, mostly silicon, by 0.11 eV on average (at worst 0.75 too low); 5 of H, Li and He in TiO₂, SnO₂ and In₂O₃ by 0.42 eV on average (at worst 1.15 too low); and 10 loosely measured ones, most in nitrides, by 0.43 eV on average (at worst 1.15 too low). HSE06 did about as well. None was of a halogen or in HfO₂, ZrO₂ or Al₂O₃, and a measured barrier can include trapping or be along a harder direction. The search can miss a lower form or path. A second one, with other random starts and twice the effort, moved 3 of 97 barriers by over 0.1 eV. VASP, on the same structures, came within 0.02 eV of 18 r²SCAN barriers of closed-shell defects in hosts with a gap, on average, and 0.11 at worst.", "migration_barrier_eV": {"r2SCAN": 0.82, "HSE06": 0.82}, "r2SCAN_barrier_is_for_travel": "along [0 0 1]", "directions": {"about": "These are r²SCAN's as relaxed, and those by extent count from form A. Directions and planes are in the conventional cell, and stand for their equivalents, which together may span more dimensions than one path does. All but the lowest had a lighter search, and so are upper bounds.", "r2SCAN_barriers_by_extent_of_travel_eV": {"along [0 0 1]": 0.82}}, "path": {"about": "Structures and energies here are r²SCAN's as relaxed, before the final single points, and energies count from form A. A letter stands for all of a form's copies by symmetry, and a hop may be taken either way. Up to five of the lowest forms are listed, with those on the path. Other atoms than those named may lie well off their sites.", "forms": {"A": {"r2SCAN_energy_eV": 0.0, "is": "In between the sites. Nearest to the guest are 2 O at 2.49 to 2.55 Å, 2 N at 2.66 Å, 1 O at 2.80 Å, 4 N at 2.90 to 3.00 Å and 4 Si at 2.95 to 3.06 Å."}, "B": {"r2SCAN_energy_eV": 4.52, "is": "In 0.6 Å from a site of Si, with a displaced Si atom 2.7 Å from it. Nearest to the guest are 1 O at 1.90 Å and 3 N at 2.05 to 2.25 Å."}, "C": {"r2SCAN_energy_eV": 5.41, "is": "In between the sites, with a displaced Si atom 2.8 Å from it. Nearest to the guest are 3 N at 2.08 to 2.33 Å and 2 O at 2.34 to 2.38 Å."}}, "hops": [{"hop": 1, "between": ["A", "A"], "largest_moves": "In by 2.7 Å", "r2SCAN_energies_along_it_eV": [0.0, 0.25, 0.63, 0.82, 0.6, 0.2, 0.0], "is_the_highest": true}], "a_sequence_of_hops_that_repeats": [1], "at_the_highest_saddle": "Nearest to the guest are 1 O at 2.28 Å, 1 O at 2.51 Å, 4 N at 2.66 to 2.78 Å and 2 Si at 2.83 Å."}, "r2SCAN_as_relaxed_by_sites_in_the_supercell_eV": {"80": 0.76, "240": 0.82, "80, for the larger cell's form and saddle": 0.76}, "structures": {"about": "The cells are the host's r²SCAN ones. The atoms are those within 4.5 Å of the guest, in Å from it, as r²SCAN relaxed them. The saddle needn't lie beside the lowest form.", "space_group": "Cmc2_1 (36)", "conventional_cell_ang": [[8.884, 0.0, 0.0], [0.0, 5.501, 0.0], [0.0, 0.0, 4.856]], "supercell_ang": [[8.884, 11.003, 0.0], [8.884, -11.003, 0.0], [8.884, 0.0, -14.568]], "lowest_form": ["In 0.00 0.00 0.00", "O 0.00 2.47 -0.35", "O 0.00 -1.06 2.31", "N 2.04 -1.50 -0.80", "N -2.04 -1.50 -0.80", "O 0.00 -1.03 -2.60", "N 2.48 1.28 -0.77", "N -2.48 1.28 -0.77", "Si 2.94 -0.24 -0.02", "Si -2.94 -0.24 -0.02", "N 2.50 -0.11 1.65", "N -2.50 -0.11 1.65", "Si 1.61 2.60 -0.03", "Si -1.62 2.60 -0.03", "O 0.00 -3.19 -0.26", "Si 1.61 -1.36 2.46", "Si -1.61 -1.36 2.46", "Si 1.61 -1.36 -2.48", "Si -1.61 -1.36 -2.48", "Si 1.60 -3.00 -0.02", "Si -1.60 -3.00 -0.02", "N 1.94 2.66 1.65", "N -1.94 2.66 1.65", "N 1.95 -2.85 1.65", "N -1.95 -2.85 1.65", "Si 2.87 1.42 2.41", "Si -2.87 1.42 2.41", "Si 2.87 1.43 -2.46", "Si -2.87 1.43 -2.46", "N 2.49 -0.09 -3.21", "N -2.49 -0.09 -3.21"], "highest_saddle": ["In 0.00 0.00 0.00", "O 0.00 2.04 1.03", "O 0.00 -1.81 -1.74", "N -2.48 0.86 0.39", "N 2.48 0.86 0.39", "N 1.97 -1.93 0.33", "N -1.97 -1.93 0.33", "Si -1.62 -1.87 -1.38", "Si 1.62 -1.87 -1.38", "Si -1.65 2.18 1.17", "Si 1.65 2.18 1.17", "Si -2.90 -0.68 1.12", "Si 2.90 -0.68 1.12", "N -2.46 -0.54 -2.06", "N 2.46 -0.54 -2.06", "Si -2.87 0.98 -1.31", "Si 2.87 0.98 -1.31", "O 0.00 -1.44 3.27", "N -1.93 2.21 -2.05", "N 1.93 2.21 -2.05", "N -2.49 -0.52 2.78", "N 2.49 -0.52 2.78", "O 0.00 -3.72 0.86", "Si -1.58 -3.44 1.11", "Si 1.58 -3.44 1.11", "N -1.99 2.25 2.83", "N 1.99 2.25 2.83", "N -2.01 3.62 0.35", "N 2.01 3.62 0.35", "Si -1.57 -1.77 3.54", "Si 1.57 -1.77 3.54", "Si -1.58 3.74 -1.31", "Si 1.58 3.74 -1.31", "O 0.00 4.04 -1.50", "O 0.00 1.72 -3.97", "N -2.04 -3.34 -2.11", "N 2.04 -3.34 -2.11"]}, "warnings_in_any_run_including_those_set_aside": {"cutoff_below_recommended": "The cutoff of 420 eV is below the recommended 500 eV.", "neb_end_point": "The last end point is at least 4.402 eV higher than another geometry on the same side of the energy maximum, so the barrier from this end point is underestimated.", "barrier_in_doubt": "The path is highest at an end point, so it has no barrier, to the accuracy of force_tolerance.", "lost_moment": "An atom or the cell lost its initial magnetic moment."}, "run_times": ["a first look at one charge, with several r²SCAN relaxations side by side, in our DFT code (81 atoms): 118 s on 16 vCPUs (AMD EPYC).", "a stretch of the search, which is many r²SCAN relaxations and elastic bands, in our DFT code, 2 runs (81 to 241 atoms): 1,753 to 4,391 s each on 16 vCPUs (AMD EPYC).", "r²SCAN single point, in our DFT code, 2 runs (81 atoms): 14 to 19 s each on 16 vCPUs (AMD EPYC).", "r²SCAN single point, at the higher cutoff and on the finer mesh, in our DFT code, 2 runs (241 atoms): 38 to 47 s each on 16 vCPUs (AMD EPYC).", "relaxations in r²SCAN and then in HSE06, in our DFT code (81 atoms): 49 s on 16 vCPUs (AMD EPYC).", "elastic bands in r²SCAN and then in HSE06, with their ends' relaxations, in our DFT code (81 atoms): 207 s on 16 vCPUs (AMD EPYC).", "HSE06 single point, in our DFT code (81 atoms): 35 s on 16 vCPUs (AMD EPYC).", "r²SCAN single points that test a closed shell against spin-polarised states, in our DFT code (241 atoms): 311 s on 16 vCPUs (AMD EPYC).", "r²SCAN and HSE06 single points that test a closed shell against spin-polarised states, in our DFT code, 2 runs (81 atoms): 119 to 122 s each on 16 vCPUs (AMD EPYC)."]}